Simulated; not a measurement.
{"step": "CH2OH* → HCHO* + H*", "face": "NiSi₂(111)", "about": "Part of a network of reactions for the thermal atomic layer deposition of NiSi2 on itself. The slab was cut from the crystal at rev-vdW-DF2's lattice (a = 5.437 Å), and is 10.9 Å thick, with its lowest 50% of atoms held and Si outermost. In rev-vdW-DF2 it had the lowest surface energy of 18 endings of 9 low-index faces that aren't polar, each in its smallest cell, at chemical potentials midway between those of the film's equilibria with its two neighbouring solids. In rev-vdW-DF2's tests of this slab with Cl, CO and an adatom, a finer k-mesh than the energies' moved an energy of adsorption by up to 0.02 eV (2.5%), a wider cell (where the site was the same) by 0.009 eV (1.1%), and more held layers by 0.01 eV (1.2%), where the percentages are of those energies' mean size.", "method": "Plane-wave PAW DFT in our DFT code. rev-vdW-DF2 made the structures and vibrations, from starts that learned potentials proposed, and r²SCAN+rVV10, optB88-vdW and RPBE are single points on those structures. optB88-vdW is close kin to rev-vdW-DF2, so their agreement shows little, and RPBE has no dispersion, so it binds large fragments too weakly. A star marks what is adsorbed. Each fragment is alone in its cell on a clean face, where a film that grows is crowded and rough. Energies are electronic, with no zero-point energy unless they say so. The slab is Ni36Si72, with its lowest 54 atoms held, in a cell of 1.15 nm² by 27.5 Å, with a dipole correction. Its k-mesh is 2×2 shifted for structures and 3×3 shifted for energies, which are extrapolated from a Gaussian smearing of 0.2 eV. Each energy had a search for lower electronic states. rev-vdW-DF2's also tested for a magnet, and the other methods have spin only where it found one. Wavenumbers are with the slab held still, so by the reduced mass the stretch of a bond to one of its atoms is too low, by up to about half where that atom is much the lighter. Reactants and products are each at their lowest found, and apart, from runs that aren't among those timed here. Atoms count as bonded within 1.22 times the sum of their covalent radii plus 0.1 Å, and hollows of different stacking aren't told apart.", "search": "The learned potential PET-MAD began 18 scans and 40 guesses with the bonds half made, and refined the lowest, which it also tried at 24 other places. Another learned potential climbed from 32 copies of the lowest tops. DFT tried 3 of the lowest paths, and a lower one may exist. Moves between sites and conformers are taken to be faster than the step. One calculator jumped between all these structures, which is the likely cause of any warning on its trajectory's energy.", "known_errors": ["Against 15 barriers of small molecules on Ru, Rh, Ir and NiAl, derived from measurements (three are those of functionals that match molecular beams, one of them RPBE), the mean absolute error was 0.41 eV (46% of the mean size) in rev-vdW-DF2, 0.50 (55%) in r²SCAN+rVV10, 0.35 (39%) in optB88-vdW and 0.16 (18%) in RPBE. On average rev-vdW-DF2 put the 7 from the gas 0.56 eV (77%) too low, the 5 splittings on the surface 0.29 eV (31%) too low and the 3 recombinations 0.28 eV (22%) too high. In rev-vdW-DF2, 29 differences between them of over 0.2 eV (0.87 on average) were 58% off, and 86% had the right sign. So rev-vdW-DF2 missed our pass mark (0.2 eV and 25%, with differences under 50% off and 85% right in sign). RPBE met it. Trends between faces are barely tested. No measured case had a halogen, a precursor or a large ligand, or was on Mo or a silicide.", "A random 162 steps were searched again on PET-MAD alone, about three times as hard and from another seed. In rev-vdW-DF2 its top was over 0.1 eV lower (about 14% of a typical barrier) in 24, and that much higher in 11. Only 10 of the lower ones were converged saddles that lead to the products, and those were at most 0.5 eV lower.", "As a test of the program alone, VASP made r²SCAN+rVV10 single points on the same structures for 1099 steps of smaller fragments without spin. Its barriers differed from our DFT code's by a mean 0.004 eV (0.6% of their mean size), and by at most 0.03."], "outcome": "The top is a saddle that was converged on DFT's forces, with a negative curvature along its mode. DFT relaxations from its two sides gave the structures before and after it. Those could stop at 0.05 eV/Å, so either may be a shelf and no true minimum.", "top_above_the_reactants_eV": {"rev-vdW-DF2": 0.92, "r²SCAN+rVV10": 1.08, "optB88-vdW": 0.92, "RPBE": 1.13, "range": "0.21 eV, 21% of their mean size (0.16 eV without RPBE)"}, "reaction_energy_eV": {"rev-vdW-DF2": -0.23, "r²SCAN+rVV10": -0.24, "optB88-vdW": -0.32, "RPBE": -0.11, "range": "0.21 eV, 93% of their mean size (0.09 eV without RPBE)", "signs": "agree"}, "rates": {"about": "By transition-state theory, at kT/h over the highest in free energy of the top and the two sides, with no tunnelling, diffusion or count of equivalent paths. Where two fragments meet, a constant is per site, and is to be multiplied by both coverages. The adsorbate's atoms vibrate harmonically on a rigid slab, with imaginary modes and those under 50 cm⁻¹ raised to that, which understates the entropy of what is loosely bound.", "°C": [200, 300, 400], "forward": {"rev-vdW-DF2_zero_point_change_to_the_top_eV": -0.16, "rev-vdW-DF2_prefactor_over_the_top_at_300_°C_per_s": "4.7e+11", "log10_rate_constant_per_s": {"rev-vdW-DF2": [3.6, 5.0, 6.0], "r²SCAN+rVV10": [2.0, 3.7, 4.9], "optB88-vdW": [3.7, 5.1, 6.1], "RPBE": [1.3, 3.2, 4.4], "range": [2.4, 1.9, 1.7], "range_without_RPBE": [1.7, 1.4, 1.2]}}, "backward": {"rev-vdW-DF2_zero_point_change_to_the_top_eV": -0.06, "rev-vdW-DF2_prefactor_over_the_top_at_300_°C_per_s": "3.2e+12", "log10_rate_constant_per_s": {"rev-vdW-DF2": [0.8, 2.9, 4.3], "r²SCAN+rVV10": [-0.9, 1.4, 3.1], "optB88-vdW": [-0.1, 2.1, 3.7], "RPBE": [-0.1, 2.1, 3.6], "range": [1.7, 1.5, 1.2], "range_without_RPBE": [1.7, 1.5, 1.2]}}}, "in_rev-vdW-DF2": {"apart": {"CH2OH*": "C to 1 Si", "HCHO*": "C to 1 Si; O to 1 Si", "H*": "H to 1 Si"}, "along_the_path": {"before": {"eV_against_the_top_on_the_structures_mesh": -0.96, "parting_O4–H5_Å": 0.98, "bonded": "C to 1 Si"}, "top": {"eV_against_the_top_on_the_structures_mesh": 0.0, "parting_O4–H5_Å": 1.34, "bonded": "C to 1 Si; O to 1 Si; H to 1 Si"}, "after": {"eV_against_the_top_on_the_structures_mesh": -1.13, "parting_O4–H5_Å": 3.21, "bonded": "C to 1 Si; O to 1 Si; H to 1 Si"}}, "at_the_top": {"bonds_to_the_slab_Å": {"C1–Si(s)": [1.97], "O4–Si(s)": [1.89], "H5–Si(s)": [1.76]}, "own_bonds_Å": {"C1–H2": 1.1, "C1–H3": 1.1, "C1–O4": 1.46}, "bader_charge_e": -1.09, "bader_charges_e": {"C1": -0.17, "H2": 0.04, "H3": 0.04, "O4": -1.15, "H5": 0.13}, "work_function_eV": {"clean": 4.74, "with_it": 4.55}, "largest_move_of_a_slab_atom_Å": 0.42, "wavenumbers_cm-1": "1363i 182 253 326 358 521 696 838 950 1059 1170 1186 1375 2934 2997", "structure_Å": "C1 0.00 0.00 1.77; H2 0.37 0.81 2.42; H3 -0.80 -0.55 2.29; O4 1.14 -0.89 1.57; H5 2.17 -0.09 1.29; Si(s) -0.64 0.68 0.04; Si(s) 1.14 -2.20 0.20; Si(s) 3.10 0.76 0.06"}}, "run_times": ["a search for a fragment's poses with the learned potential PET-MAD (113 atoms): 315 s on 16 vCPUs (AMD EPYC).", "a search for a step's saddles with the learned potential PET-MAD (113 atoms): 2,194 s on 16 vCPUs (Intel Xeon).", "rev-vdW-DF2 search for a saddle and its ends in our DFT code, with the learned potential PET-MAD choosing the steps, 2 runs (113 atoms): 554 to 1,091 s each on 16 vCPUs (AMD EPYC).", "rev-vdW-DF2 relaxation of a slab in our DFT code (108 atoms): 33 s on 16 vCPUs (AMD EPYC).", "rev-vdW-DF2 single point on a slab in our DFT code, with a search for lower electronic states, 3 runs (108 to 113 atoms): 26 to 405 s each on 16 vCPUs (AMD EPYC).", "r²SCAN+rVV10 single point on a slab in our DFT code, with a search for lower electronic states, 2 runs (108 to 113 atoms): 128 to 180 s each on 16 vCPUs (AMD EPYC).", "optB88-vdW single point on a slab in our DFT code, with a search for lower electronic states, 2 runs (108 to 113 atoms): 47 to 135 s each on 16 vCPUs (AMD EPYC, Intel Xeon).", "RPBE single point on a slab in our DFT code, with a search for lower electronic states, 2 runs (108 to 113 atoms): 45 to 87 s each on 16 vCPUs (AMD EPYC).", "searches for saddles and their ends with a learned potential, and not DFT (113 atoms): 22 s on one shared H100.", "rev-vdW-DF2 force constants of an adsorbate by finite differences in our DFT code (113 atoms): 1,616 s on 16 vCPUs (Intel Xeon)."]}